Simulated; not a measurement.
{"formula": "Tl3NdPm2S6", "space_group": "C2/m", "property": "relaxed structure and formation energy", "method": {"name": "r²SCAN+rVV10", "program": "our DFT code"}, "notes": ["A learned potential took the relaxation's first steps, and DFT finished it. No distortion of lower symmetry was looked for, except any that an order of spins or orbitals brings, so the crystal may be unstable against one.", "The values with spin–orbit coupling rest on a further run, with no atom moved. All the others leave it out. In our tests on six compounds, our DFT code and VASP differed by 0.01 eV per atom on average in the coupling's effect on the formation energy.", "The hull is built from a list of measured and predicted phases of these elements, in the same method. Most of those were relaxed by a learned potential and then loosely by DFT, which in a few left the potential's cell as it was.", "The density takes Pm's mass number as 145.", "A label such as Tl1 counts that element's sites, in the structure's order.", "Our list of phases has no other structure of this formula, so none was compared.", "Nd and Pm are calculated as trivalent, with their 4f electrons held in the core, so those moments and levels are left out. Their PAW files are pslibrary's, regenerated with an added f projector that was set by agreement with VASP.", "Holding 4f in the core leaves false steps in formation energy from one lanthanide to the next. The energy above the hull mostly cancels these steps. A frozen 4f shell overstates the lanthanides' contraction. In our r²SCAN tests against measured cells, insulators' volumes were typically 2% too large with Pr or Nd and 1 to 2% too small with Dy to Tm, against 0.5% too large with Y, La or Lu.", "Promethium has no stable isotope, so this crystal is radioactive.", "The gap in r²SCAN+rVV10 is typically 20 to 30% too narrow, by our tests.", "Its values with spin–orbit coupling are our DFT code's without it, plus the changes that VASP finds in r²SCAN, since our DFT code can't add it with our PAW files that hold 4f electrons in the core."], "values": {"formation_energy_eV_per_atom": -1.69, "energy_above_hull_meV_per_atom": 0, "band_gap_eV": 1.75, "gap_is_direct": false, "least_direct_gap_eV": 2.33, "density_g_per_cm3": 6.27, "volume_Å3_per_atom": 27.36, "magnetic_order_without_4f_moments": "none", "formation_energy_with_spin_orbit_eV_per_atom": -1.656, "band_gap_with_spin_orbit_eV": 1.74, "least_direct_gap_with_spin_orbit_eV": 2.15, "dimensions_of_bonding": 3, "is_polar": false, "nearest_neighbours_Å": {"Pm–S": 2.83, "Nd–S": 2.84, "Tl–S": 3.22}, "neighbours": {"Tl1": "6 S (2 at 3.22 and 4 at 3.23 Å) [TlS₆ octahedron, angles 79 to 101°]", "Tl2": "6 S (2 at 3.22 and 4 at 3.23 Å) [TlS₆ octahedron, angles 79 to 101°]", "Nd": "6 S at 2.84 Å [NdS₆ octahedron, angles 86 to 94°]", "Pm": "6 S at 2.83 Å [PmS₆ octahedron, angles 86 to 93°]", "S1": "2 Pm at 2.83 Å, 1 Nd at 2.84 Å and 3 Tl (1 at 3.22 and 2 at 3.23 Å)", "S2": "2 Pm at 2.83 Å, 1 Nd at 2.84 Å and 3 Tl (1 at 3.22 and 2 at 3.23 Å)"}, "lowest_mixture_of_other_formulas": [{"formula": "TlPmS2", "space_group": "R-3m", "share_of_atoms": 0.667, "formation_energy_eV_per_atom": -1.695, "structure_is_by_analogy": true}, {"formula": "TlNdS2", "space_group": "R-3m", "share_of_atoms": 0.333, "formation_energy_eV_per_atom": -1.681, "structure_is_from": "the Materials Project"}], "energy_above_that_mixture_meV_per_atom": 0}, "structure": {"cell": {"a": 7.141, "b": 12.369, "c": 7.805, "beta": 107.76}, "sites": [["Tl", "2a", 0, 0, 0], ["Tl", "4g", 0, 0.3336, 0], ["Nd", "2d", 0, 0.5, 0.5], ["Pm", "4h", 0, 0.1667, 0.5], ["S", "4i", 0.2335, 0, 0.7061], ["S", "8j", 0.2366, 0.3324, 0.7067]], "relaxed_in": "r²SCAN+rVV10", "before_relaxation": {"source": "a calculated one from the Alexandria database", "space_group": "C2/m", "cell": {"a": 7.207, "b": 12.482, "c": 7.875, "beta": 107.77}, "sites": [["Tl", "2a", 0, 0, 0], ["Tl", "4g", 0, 0.3333, 0], ["Nd", "2d", 0, 0.5, 0.5], ["Pm", "4h", 0, 0.1667, 0.5], ["S", "4i", 0.2326, 0, 0.7032], ["S", "8j", 0.2355, 0.3324, 0.7036]]}}, "notes_on_the_results": {"notes": ["Through its 6 S, each Tl shares edges with 6 Tl, 2 Nd and 4 Pm, and corners with 2 Nd and 4 Pm. Through its 6 S, Nd shares edges with 6 Tl and 6 Pm, and corners with 6 Tl. Through its 6 S, Pm shares edges with 6 Tl, 3 Nd and 3 Pm, and corners with 6 Tl.", "The formation energy is relative to hcp Tl, double hcp Nd, double hcp Pm and orthorhombic S₈.", "No moments survive from a start with parallel spins.", "The band gap is indirect, from the zone-boundary point k = (0, 0, 0.5) to the zone-boundary point k = (0, 1, 0). The least direct gap lies at a point near k = (0, 0.11, 0.5). Here k is in the reciprocal axes of the conventional cell.", "In VASP's r²SCAN, the gap with spin–orbit coupling is 1.80 eV, against 1.81 eV without it."], "on_the_method": {"known_error": "On compounds with a large volume per atom in our tests, it missed measured formation enthalpies by 0.06 eV per atom and volumes by 1.7% on average. Its competing phases and elements may have used any of our builds. Put on one zero, their energies agreed within 0.13 meV per atom in nine of ten, but about one magnetic run in fifty ended in another state."}}, "run_times": {"relaxation_and_ground_state": ["The learned potential PET-OMat, first guess at the structure, which DFT may not use (12 atoms): 9 s on 4 vCPUs (AMD EPYC).", "Our DFT code, r²SCAN+rVV10 single point (12 atoms, 30 k-points, spin-polarised): 23 s on 4 vCPUs (Intel Xeon).", "Our DFT code, r²SCAN+rVV10 relaxation, 2 runs (12 atoms): 11 s (30 k-points, 5 steps) and 17 s (135 k-points, 3 steps) on 16 vCPUs (Intel Xeon).", "Our DFT code, r²SCAN+rVV10 single point with band energies, 2 runs (12 atoms, 30 k-points): 9 s (bands at 29 k-points) and 14 s (bands at 78 k-points) on 16 vCPUs (Intel Xeon).", "Our DFT code, r²SCAN+rVV10 single point with band energies (12 atoms, 30 k-points, bands at 17 k-points): 18 s on 4 vCPUs (Intel Xeon)."]}}